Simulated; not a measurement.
{"formula": "BaZn2As2", "space_group": "P-3m1", "property": "orbital make-up of the electronic states", "method": {"name": "r²SCAN, with Löwdin's projections of the states", "program": "our DFT code", "known_error": "In our tests on 61 crystals, our DFT code and VASP agreed within 0.05 eV on a centre and 1 point on a share nine times in ten, but another choice of orbitals often changes a share by 10 to 60% of itself, and typically moves a centre by 0.1 eV, or by 0.3 for an early metal's d and 0.7 for a metal's p."}, "notes": ["Our DFT code projects the states on free atoms' orbitals, made orthogonal by Löwdin's method, and our own script averages over energy, so counts and shares are approximate.", "A shell's centre is the mean energy of the middle 80% of its filled states, over all its element's atoms, and its marks are the means around their 10% and 90% points. Its count includes its share of the bonds, so a formally empty shell has one too.", "In our tests against measurement (in arXiv:1505.05245 and arXiv:2007.11150), r²SCAN put the d states of Zn and Cd 1.6 to 3.2 eV too high.", "Energies are from the valence-band top, and states are counted down to −17 eV. A shell may have gaps between its marks, so its centre is a mean and needn't be a level. Weight in a distant band can pull a mark far out, and the centre too.", "The shares of the highest filled and the lowest empty state are means over any states that are degenerate with them. Those within 0.3 eV can differ, since a flatter band nearby can outweigh that state.", "The empty d shell of Ba is projected on for the shares, and not for the counts.", "The d shell of Ba is wide enough to take in part of the neighbours' states, so its weight in the filled states can be too high.", "These states are calculated without spin–orbit coupling, which would split Ba 5p."], "caution": "Some of these results are doubtful; see the notes after them.", "values": {"filled_shells": {"Ba 5p": {"electrons_per_atom": 6.0, "centre_eV": -13.59, "lower_mark_eV": -13.9, "upper_mark_eV": -12.5}, "Zn 3d": {"electrons_per_atom": 10.0, "centre_eV": -7.19, "lower_mark_eV": -7.4, "upper_mark_eV": -6.9}, "As 4s": {"electrons_per_atom": 1.8, "centre_eV": -10.64, "lower_mark_eV": -12.0, "upper_mark_eV": -6.7}, "As 4p": {"electrons_per_atom": 4.8, "centre_eV": -2.46, "lower_mark_eV": -5.3, "upper_mark_eV": -0.9}}, "shares_within_0.3_eV_of_the_valence_band_top_percent": {"As 4p": 87, "Ba 5d": 5, "Zn 3d": 4, "the rest": 4}, "shares_within_0.3_eV_of_the_conduction_band_bottom_percent": {"As 4s": 12, "Ba 5d": 11, "As 4p": 7, "the rest": 70}, "shares_of_the_highest_filled_state_percent": {"As 4p": 92, "Zn 3d": 4, "the rest": 4}, "shares_of_the_lowest_empty_state_percent": {"Ba 5d": 17, "As 4s": 15, "As 4p": 1, "the rest": 67}}, "structure": {"cell": {"a": 4.279, "c": 7.594}, "sites": [["Ba", "1a", 0, 0, 0], ["Zn", "2d", "1/3", "2/3", 0.3753], ["As", "2d", "1/3", "2/3", 0.7156]], "relaxed_in": "r²SCAN", "starting_structure": "a calculated one from the Open Quantum Materials Database"}, "ground_state": {"method": "r²SCAN", "program": "our DFT code", "energy_above_hull_meV_per_atom": 39, "magnetic_order": "none"}, "notes_on_the_results": {"notes": ["The highest energy at which Ba 5p holds most of the states is −13.25 eV, and the next band begins 1.25 eV above that.", "The rest of the states lies in shells that aren't named, such as most elements' outer s, or in no orbital, as between the atoms. At the conduction-band bottom it is so large that the named shells are a poor description. Most metals' empty p shells aren't projected on, so their neighbours' counts and shares take in part of that weight.", "The remaining notes are on the crystal's structure and ground state.", "The crystal lies 39 meV per atom above another structure of this formula, a measured one (COD 7221354) in space group Pnma.", "At its size, the gap in r²SCAN is typically 20 to 40% too narrow, by our tests, and can be under half the real one."]}, "run_times": {"this_property": ["Our DFT code, r²SCAN single point with density of states, 2 runs (5 atoms, 256 k-points, 1,800-point k-mesh for the density of states): 22 to 24 s each on 4 vCPUs (Intel Xeon).", "Of these, the runs added for the analysis of the shells (methods run: r²SCAN) used 88 vCPU-seconds.", "Of these, the runs added for the analysis of the band edges (methods run: r²SCAN) used 96 vCPU-seconds.", "A calculation may also rest on runs that weren't added for it."]}}